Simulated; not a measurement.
{"reaction": "TiCp2Me2 + H2O → TiCpMe2(OH) + CpH", "what": "Exchange of Cp in bis(cyclopentadienyl)dimethyltitanium with H2O, in the gas", "ligands": {"Cp": "cyclopentadienyl", "Me": "methyl", "OH": "hydroxo"}, "about": "Each species is calculated as one uncharged molecule in vacuum, in its lowest form found, whatever its form in a real solid, liquid or vapour. Molecules are chosen to fill series, and some have never been made.", "series": ["Exchange of Cp in MCp2Me2 with H2O, in the gas", "Exchange of Cp in TiCp2Me2 with a co-reactant, in the gas"], "method": {"program": "The DFT code, in Gaussian basis sets, with all electrons and scalar relativity (X2C).", "structures": "Shapes, conformers and spins were searched with the learned potential OrbMol-v2. The lowest few of each spin were then relaxed in PBE0-D3(BJ), which also gave the harmonic vibrations. That used x2c-TZVPPall on C and H, and the energies' basis on other atoms.", "energies": "Single points on those structures, each with a search for lower electronic states, in x2c-TZVPPall (quadruple zeta from K on) with added diffuse functions, and with no counterpoise correction. Open shells are unrestricted, and so is a singlet where that lowers it. Each species has the spin that is lowest in ωB97M-V, which is the main method. ωB97M(2) is a double hybrid.", "CCSD(T)": "On restricted Hartree–Fock orbitals, in x2c-TZVPPall, plus MP2's change on going to x2c-QZVPPall with added diffuse functions. Hf to Hg instead have cc-pwCVTZ-PP and cc-pwCVQZ-PP, with core potentials. The valence is correlated, with any shells just under it, and the rest is frozen. It isn't extrapolated to a complete basis.", "thermal_terms": "An ideal gas at 1 bar, of rigid rotors with PBE0-D3(BJ)'s unscaled harmonic vibrations. The entropy of modes under about 100 cm⁻¹ is damped by Grimme's formula. Only one conformer counts, so entropies and free energies of floppy molecules are rough. All the methods share these terms, and the spin–orbit shift.", "charges_and_bond_orders": "Intrinsic charges and spin populations come from the DFT code's own form of intrinsic atomic orbitals, and bond orders are Wiberg–Mayer indices in similar orbitals.", "spin_orbit_coupling": "Only degenerate radicals' first-order lowering is counted, from their PBE0 orbitals, or for a free atom from the DFT code's built-in PBE atom."}, "check_against_measurements": "This reaction counts as unchecked, as the check had too few cases like it. On 30 measured exchange enthalpies (nearly all the mean, per ligand, of replacing all of a centre's halides, methyls or hydrides with HF or water), ωB97M-V is off by a mean of 5 kJ/mol (11%), and passes the marks that were set beforehand.", "check_of_the_search": "Of 139 random reactions that were searched again, with 2.5 times the effort and other random starts, 0 of 263 species and 2 of 32 saddles came out over 4 kJ/mol lower. The largest fall in a barrier was 41 kJ/mol (13%). The reaction enthalpies moved by a mean of 0.1 kJ/mol (0.04%). That leaves out 1 whose repeat hadn't ended.", "products_less_reactants": {"enthalpy_at_298_K_kJ_per_mol": {"ωB97M-V": 7.6, "PBE0-D3(BJ)": 10.1, "r²SCAN-D4": -0.9, "ωB97M(2)": 27.3, "CCSD(T)": 21.6}, "agreement": "The 5 values leave its sign open, as at least one is within 4 kJ/mol of zero. They span 28 kJ/mol, or 370% of ωB97M-V's.", "its_parts_kJ_per_mol": {"ωB97M-V electronic energy": 16.0, "spin–orbit shift": 0.0, "PBE0-D3(BJ) zero-point energy": -7.9, "heating to 298 K": -0.5}, "PBE0-D3(BJ)_entropy_at_298_K_J_per_mol_K": 57, "ωB97M-V_Gibbs_energy_at_1_bar_kJ_per_mol": {"298 K": -9, "500 K": -22, "700 K": -34}, "D3(BJ)_dispersion's_part_of_PBE0's_value_kJ_per_mol": 21.4}, "barrier": {"path": "One step, in the reactant's spin, in which one molecule of the co-reactant binds to the centre, and passes a hydrogen to the leaving ligand's donor atom. No other mechanism was searched, and one may be faster. Any complex of the two reactants isn't calculated here. Where a Lewis acid meets a base such as NH3 or H2O, the barrier from their complex can be higher by 100 kJ/mol or more.", "search": "It's the lowest found in 24 tries with the learned potential OrbMol-v2, refined in PBE0-D3(BJ). Only the potential's own saddle, which lies close by, was followed downhill to both sides.", "check_against_measurements": "This kind of step is unchecked, as the check had no such case. A check on 9 measured activation energies (of β-hydride elimination from alkyls of B, Al and Ga, and of the decay of SiH4, Si2H6 and GeH4) missed its marks, as only 5 gave a saddle in PBE0. With ωB97M-V added for such saddles, 9 of the same cases give one, and ωB97M-V is off by a mean of 10 kJ/mol (6.3%), and most on Si2H6, whose saddle lies under its products. Its changes between like molecules are 83% off, and too few are clear for a verdict.", "from_the_separate_reactants_to_the_saddle_without_tunnelling": {"enthalpy_at_298_K_kJ_per_mol": {"ωB97M-V": 97.9, "PBE0-D3(BJ)": 87.3, "r²SCAN-D4": 74.7, "ωB97M(2)": 115.9, "CCSD(T)": 110.0}, "agreement": "The 5 values agree on its sign. They span 41 kJ/mol, or 42% of ωB97M-V's.", "its_parts_kJ_per_mol": {"ωB97M-V electronic energy": 112.0, "spin–orbit shift": 0.0, "PBE0-D3(BJ) zero-point energy": -10.4, "heating to 298 K": -3.7}, "PBE0-D3(BJ)_entropy_at_298_K_J_per_mol_K": -136, "ωB97M-V_Gibbs_energy_at_1_bar_kJ_per_mol": {"298 K": 139, "500 K": 167, "700 K": 195}, "D3(BJ)_dispersion's_part_of_PBE0's_value_kJ_per_mol": -8.0}, "saddle_in_PBE0-D3(BJ)": {"imaginary_wavenumber_cm⁻¹": 1090, "breaking": [{"bond": "O–H", "length_Å": 1.29, "order": 0.36}, {"bond": "Ti–C", "length_Å": 3.723, "order": 0.04}], "forming": [{"bond": "C–H", "length_Å": 1.344, "order": 0.41}, {"bond": "Ti–O", "length_Å": 1.959, "order": 0.58}], "moving_hydrogen's_intrinsic_charge_e": 0.32, "centre's_intrinsic_charge_e": 1.41, "atoms_Å": "Ti 0.000 0.000 0.000; C 2.203 -0.802 -0.414; C 1.303 -1.590 -1.160; C 0.483 -2.296 -0.256; C 0.872 -1.941 1.047; C 1.932 -1.017 0.950; H 2.949 -0.136 -0.815; H 1.240 -1.634 -2.235; H -0.339 -2.946 -0.516; H 0.408 -2.276 1.961; H 2.424 -0.532 1.778; C -2.871 -0.253 -2.356; C -1.544 -0.663 -2.695; C -0.724 0.453 -2.639; C -1.551 1.607 -2.416; C -2.848 1.194 -2.294; H -3.757 -0.850 -2.529; H -1.234 -1.683 -2.872; H 0.329 0.478 -2.879; H -1.192 2.623 -2.333; H -3.703 1.818 -2.076; C -0.270 0.707 1.975; H -0.732 -0.051 2.614; H 0.650 1.046 2.451; H -0.947 1.565 1.897; C 0.947 1.844 -0.378; H 0.169 2.606 -0.266; H 1.731 2.041 0.357; H 1.377 1.935 -1.378; O -1.924 -0.359 0.075; H -2.540 -0.366 -1.058; H -2.431 0.087 0.754"}}, "rates": {"method": "Transition-state theory for this one path, with no tunnelling or recrossing, for a free precursor molecule in 100 Pa of the co-reactant. It's capped where the step or its reverse would outrun the collisions of hard spheres 5 Å across. Where the two bind by over about 90 kJ/mol, most of the precursor can be held as their complex, and reacts more slowly than this. It's the forward rate alone, in the high-pressure limit, so a small molecule at a reactor's pressure can be far slower, and a surface far faster. The rates aren't checked against measurements, and an error of 10 kJ/mol changes one 8-fold at 300 °C. The methods share their entropies, whose error can be tenfold too, and isn't in the spread.", "200 °C": {"log10_of_the_rate_per_s": {"ωB97M-V": -8.0, "PBE0-D3(BJ)": -6.8, "r²SCAN-D4": -5.4, "ωB97M(2)": -10.0, "CCSD(T)": -9.3}, "spread_across_methods_in_powers_of_ten": 4.5, "in_ωB97M-V": {"set_by": "the saddle", "ΔH_kJ_per_mol": 99, "log10_of_the_prefactor_of_exp(−ΔH/RT)_per_s": 2.9}}, "300 °C": {"log10_of_the_rate_per_s": {"ωB97M-V": -6.1, "PBE0-D3(BJ)": -5.1, "r²SCAN-D4": -3.9, "ωB97M(2)": -7.7, "CCSD(T)": -7.2}, "spread_across_methods_in_powers_of_ten": 3.8, "in_ωB97M-V": {"set_by": "the saddle", "ΔH_kJ_per_mol": 100, "log10_of_the_prefactor_of_exp(−ΔH/RT)_per_s": 3.0}}, "400 °C": {"log10_of_the_rate_per_s": {"ωB97M-V": -4.7, "PBE0-D3(BJ)": -3.8, "r²SCAN-D4": -2.9, "ωB97M(2)": -6.1, "CCSD(T)": -5.6}, "spread_across_methods_in_powers_of_ten": 3.2, "in_ωB97M-V": {"set_by": "the saddle", "ΔH_kJ_per_mol": 101, "log10_of_the_prefactor_of_exp(−ΔH/RT)_per_s": 3.2}}}, "species": [{"species": "TiCp2Me2", "name": "bis(cyclopentadienyl)dimethyltitanium", "formula": "C12H16Ti", "spin": "singlet", "starts_relaxed": {"by the learned potential": 32, "by DFT, until clearly higher": 1}, "in_PBE0-D3(BJ)": {"bonds_to_the_centre": [{"ligand": "Cp", "count": 2, "binds": "by 5 of its 5 possible donor atoms", "distances_Å": {"Ti–C": [2.365, 2.377, 2.396, 2.401, 2.41]}, "sum_of_those_bonds'_orders": 1.2, "ligand's_intrinsic_charge_e": -0.28}, {"ligand": "Me", "count": 2, "distances_Å": {"Ti–C": 2.148}, "bond_order": 0.8, "relaxed_force_constant_N_per_m": 155, "ligand's_intrinsic_charge_e": -0.35}], "angles_degrees": {"C–Ti–C": [92], "C–Ti–Cp": [105, 106], "Cp–Ti–Cp": [135]}, "centre's_charge_e": {"intrinsic": 1.25, "Bader": 1.82}, "dipole_moment_D": 1.71, "highest_filled_level_eV": -6.64, "orbital_gap_eV": 5.25, "zero_point_energy_kJ_per_mol": 635.1, "entropy_at_298_K_J_per_mol_K": 463, "strongest_harmonic_infrared_bands_[cm⁻¹,km/mol]": [[836, 298], [1048, 38], [3027, 48], [3111, 31], [3129, 55]], "atoms_Å": "Ti 0.000 0.000 0.000; C 2.167 -1.033 0.050; C 1.310 -1.856 -0.700; C 0.302 -2.339 0.166; C 0.554 -1.825 1.451; C 1.698 -1.013 1.378; H 3.016 -0.487 -0.329; H 1.402 -2.078 -1.750; H -0.505 -3.001 -0.103; H -0.042 -2.000 2.331; H 2.116 -0.437 2.187; C -2.225 0.127 -0.894; C -1.474 -0.725 -1.720; C -0.451 0.043 -2.321; C -0.589 1.371 -1.875; C -1.677 1.420 -0.989; H -3.057 -0.163 -0.271; H -1.644 -1.779 -1.867; H 0.293 -0.317 -3.014; H 0.046 2.199 -2.144; H -2.006 2.288 -0.441; C -1.099 0.434 1.794; H -0.414 0.478 2.644; H -1.600 1.400 1.703; H -1.861 -0.319 2.014; C 1.241 1.737 0.239; H 0.617 2.633 0.272; H 1.805 1.672 1.171; H 1.959 1.858 -0.578"}}, {"species": "H2O", "name": "water", "formula": "H2O", "smiles": "O", "spin": "singlet"}, {"species": "TiCpMe2(OH)", "name": "(cyclopentadienyl)(hydroxo)dimethyltitanium", "formula": "C7H12OTi", "spin": "singlet", "starts_relaxed": {"by the learned potential": 32, "by DFT, until clearly higher": 2}, "in_PBE0-D3(BJ)": {"bonds_to_the_centre": [{"ligand": "Cp", "count": 1, "binds": "by 5 of its 5 possible donor atoms", "distances_Å": {"Ti–C": [2.352, 2.352, 2.383, 2.383, 2.401]}, "sum_of_those_bonds'_orders": 1.12, "ligand's_intrinsic_charge_e": -0.32}, {"ligand": "Me", "count": 2, "distances_Å": {"Ti–C": 2.089}, "bond_order": 0.85, "relaxed_force_constant_N_per_m": 182, "ligand's_intrinsic_charge_e": -0.35}, {"ligand": "OH", "count": 1, "distances_Å": {"Ti–O": 1.79}, "bond_order": 1.05, "relaxed_force_constant_N_per_m": 348, "ligand's_intrinsic_charge_e": -0.36}], "angles_degrees": {"C–Ti–C": [101], "C–Ti–Cp": [112], "C–Ti–O": [104], "Cp–Ti–O": [122]}, "centre's_charge_e": {"intrinsic": 1.39, "Bader": 2.0}, "dipole_moment_D": 2.03, "highest_filled_level_eV": -7.21, "orbital_gap_eV": 5.98, "zero_point_energy_kJ_per_mol": 440.1, "entropy_at_298_K_J_per_mol_K": 436, "strongest_harmonic_infrared_bands_[cm⁻¹,km/mol]": [[408, 126], [548, 136], [760, 112], [833, 179], [3986, 183]], "atoms_Å": "Ti 0.000 0.000 0.000; C -1.522 1.754 0.375; C -0.401 2.028 1.186; C -0.310 1.012 2.155; C -1.368 0.108 1.948; C -2.120 0.567 0.846; H -1.844 2.332 -0.477; H 0.282 2.854 1.069; H 0.470 0.913 2.895; H -1.555 -0.789 2.515; H -2.980 0.077 0.418; C 1.889 0.848 -0.276; H 2.427 0.116 -0.889; H 2.440 1.008 0.653; H 1.850 1.791 -0.828; C 0.506 -1.867 0.789; H 1.003 -1.814 1.759; H -0.354 -2.537 0.871; H 1.199 -2.291 0.053; O -0.549 -0.373 -1.663; H -1.246 -0.271 -2.305"}}, {"species": "CpH", "name": "cyclopentadiene", "formula": "C5H6", "smiles": "C1=CCC=C1", "spin": "singlet"}], "run_times": ["search over shapes, conformers and spins, with the learned potential OrbMol-v2, 4 runs (3 to 29 atoms): 13 to 211 s each on 4 vCPUs (AMD EPYC, Intel Xeon).", "PBE0-D3(BJ) relaxations and vibrations, in the DFT code (29 atoms): 132 s on 16 vCPUs (AMD EPYC).", "single points in four functionals, with PBE0's charges and bond orders, in the DFT code, 2 runs (29 to 32 atoms): 183 to 349 s each on 16 vCPUs (AMD EPYC).", "PBE0-D3(BJ) relaxations and vibrations, in the DFT code, 2 runs (3 to 11 atoms): 7 to 23 s each on 4 vCPUs (AMD EPYC).", "single points in four functionals, with PBE0's charges and bond orders, in the DFT code, 2 runs (3 to 11 atoms): 13 to 40 s each on 4 vCPUs (AMD EPYC).", "PBE0-D3(BJ) relaxations and vibrations, in the DFT code (21 atoms): 357 s on 8 vCPUs (AMD EPYC).", "single points in four functionals, with PBE0's charges and bond orders, in the DFT code (21 atoms): 166 s on 8 vCPUs (AMD EPYC).", "CCSD(T) in a triple-zeta basis, and MP2 in a quadruple-zeta one, in the DFT code (29 atoms): 60 s on one H200.", "CCSD(T) in a triple-zeta basis, and MP2 in a quadruple-zeta one, in the DFT code (3 atoms): 3 s on 4 vCPUs (AMD EPYC).", "CCSD(T) in a triple-zeta basis, and MP2 in a quadruple-zeta one, in the DFT code (21 atoms): 459 s on 32 vCPUs (AMD EPYC).", "CCSD(T) in a triple-zeta basis, and MP2 in a quadruple-zeta one, in the DFT code (11 atoms): 24 s on 8 vCPUs (AMD EPYC).", "search for the saddle point, with the learned potential OrbMol-v2 (32 atoms): 1,113 s on 4 vCPUs (AMD EPYC).", "PBE0-D3(BJ) saddle search and vibrations, in the DFT code (32 atoms): 280 s on 16 vCPUs (AMD EPYC).", "CCSD(T) in a triple-zeta basis, and MP2 in a quadruple-zeta one, in the DFT code (32 atoms): 102 s on one H100."]}